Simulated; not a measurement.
{"formula": "BiScGeO5", "space_group": "C2/c", "property": "spin–orbit splittings at the band edges", "method": {"name": "r²SCAN with spin–orbit coupling", "program": "dft", "known_error": "In our tests on 11 semiconductors with no atom heavier than tellurium, r²SCAN's split-off energies were typically 5% under the measured ones (in Carrier and Wei, arXiv:cond-mat/0403409), while its gaps are usually too narrow, and its spin splittings have had only one test against measurement (Sakano et al., arXiv:1205.3005)."}, "notes": ["The bands, and so the gap, were made self-consistent with spin–orbit coupling, with no atom moved.", "The crystal has an inversion, which with time reversal keeps every level twofold, so no band's spins are split.", "Coordinates of k are in the reciprocal axes of the conventional cell.", "The remaining notes are on the crystal's structure and ground state.", "With spin–orbit coupling a gap in r²SCAN is usually too narrow, so it needn't be nearer the real one than the gap without."], "values": {"r²SCAN_gap_without_the_coupling_eV": 3.0, "r²SCAN_gap_with_the_coupling_eV": 2.65, "valence_top_at": "Γ", "conduction_bottom_at": "near k = (0.27, 0, −0.32)", "valence_spin_splitting_meV": 0, "valence_spin_splitting_coefficient_α_eV_Å": 0, "conduction_spin_splitting_meV": 0, "conduction_spin_splitting_coefficient_α_eV_Å": 0}, "structure": {"cell": {"a": 6.782, "b": 9.341, "c": 7.259, "beta": 112.68}, "sites": [["Bi", "4e", 0, 0.3145, 0.25], ["Sc", "4a", 0, 0, 0], ["Ge", "4e", 0, 0.6749, 0.25], ["O", "4e", 0, 0.0904, 0.25], ["O", "8f", 0.1152, 0.2146, 0.6173], ["O", "8f", 0.1839, 0.4321, 0.9323]], "relaxed_in": "r²SCAN", "starting_structure": "a calculated one from the Alexandria database"}, "ground_state": {"method": "r²SCAN", "program": "dft", "energy_above_hull_meV_per_atom": 45, "magnetic_order": "none"}, "notes_on_the_results": {"notes": ["Without the coupling, neither edge is a threefold level that lies clear of the other bands, so no split-off energy is given.", "The remaining notes are on the crystal's structure and ground state.", "Without spin–orbit coupling, a wide gap in r²SCAN of an oxide of Bi is typically within about 10% of the measured edge of absorption."]}, "run_times": {"this_property": ["r²SCAN+SOC single point with band energies (16 atoms, 48 k-points, with a search for the band edges over many further k-points): 15 s on 16 vCPUs (AMD EPYC)."]}}